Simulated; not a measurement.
{"formula": "SrCaAgIn", "space_group": "F-43m", "property": "band gap", "method": {"name": "HSE06, without phonons or spin–orbit coupling", "program": "dft", "known_error": "In our tests HSE06 closed several narrow gaps, of up to 0.3 eV, and an optical one of 0.75 eV. A zero can also be false where the real crystal has a lower symmetry."}, "values": {"band_gap_eV": 0.0, "band_gap_with_spin_orbit_eV": null}, "structure": {"cell": {"a": 7.769}, "sites": [["Sr", "4a", 0, 0, 0], ["Ca", "4b", 0.5, 0.5, 0.5], ["Ag", "4c", 0.25, 0.25, 0.25], ["In", "4d", 0.75, 0.75, 0.75]], "relaxed_in": "r²SCAN", "starting_structure": "a calculated one from the Alexandria database"}, "ground_state": {"method": "r²SCAN", "program": "dft", "energy_above_hull_meV_per_atom": 65, "band_gap_eV": 0.0, "magnetic_order": "none"}, "notes_on_the_results": {"notes": ["HSE06 with spin–orbit coupling wasn't run, since so plain a metal would have no gap with it either."]}, "run_times": {"this_property": ["HSE06 single point with band energies (4 atoms, 5×5×5 k-mesh, bands at 7 k-points): 19 s on 16 vCPUs (AMD EPYC)."]}}